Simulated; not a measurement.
{"formula": "BaSr2Fe2O6", "space_group": "I4/mmm", "property": "effective masses", "method": {"name": "r²SCAN+U without spin–orbit coupling or phonons, as the bare bands' conductivity masses, averaged over each edge's carriers at 300 K", "program": "The DFT code and BoltzTraP2 26.3.1", "known_error": "We have no test on magnets, whose masses depend strongly on the functional and the U."}, "notes": ["A carrier's mass is the harmonic mean over directions.", "The distance to the next band is the least at one k-point, among the states within 0.1 eV of the edge.", "The moments are held in their order, which a real crystal may have lost at 300 K. Another order, even of nearly the same energy, can halve or double a heavy mass.", "Values are capped at 50 mₑ. A heavier mass is only rough, and the interpolation's noise can make it far too light.", "These masses can depend strongly on the U, and with the same U two codes differed by a quarter in one of our tests. Real carriers in such a crystal may hop as small polarons, which are left out.", "The remaining notes are on the crystal's structure and ground state.", "In our tests on oxides, the gap in r²SCAN with a U missed measured ones by 0.5 eV on average, and was about as often too wide as too narrow.", "r²SCAN+U can choose the wrong magnetic order, or give one to a crystal that really has none."], "values": {"electron_mass_mₑ": 1.1, "electron_masses_by_direction_mₑ": {"in the ab plane": 0.97, "along c": 1.5}, "electron_density_of_states_mass_mₑ": 1.1, "effective_density_of_conduction_states_at_300_K_per_cm3": 2.8e+19, "distance_to_the_next_conduction_band_of_its_spin_eV": 0.63, "hole_mass_mₑ": 1.3, "hole_masses_by_direction_mₑ": {"in the ab plane": 0.87, "along c": "over 50"}, "hole_density_of_states_mass_mₑ": 5.7, "effective_density_of_valence_states_at_300_K_per_cm3": 3.4e+20, "distance_to_the_next_valence_band_of_its_spin_eV": 0.0}, "structure": {"cell": {"a": 3.929, "c": 20.738}, "sites": [["Ba", "2a", 0, 0, 0], ["Sr", "4e", 0, 0, 0.1823], ["Fe", "4e", 0, 0, 0.3912], ["O", "4e", 0, 0, 0.3008], ["O", "8g", 0, 0.5, 0.0915]], "relaxed_in": "r²SCAN+U (U = 2.5 eV on Fe)", "starting_structure": "a calculated one from the Open Quantum Materials Database"}, "ground_state": {"method": "r²SCAN+U", "program": "dft", "energy_above_hull_meV_per_atom": 29, "magnetic_order": "antiferromagnetic"}, "notes_on_the_results": {"notes": ["Holes: 0.87 mₑ in the ab plane and 460 along c, with a harmonic mean of 1.31. Their density-of-states mass, with all bands and valleys, is 5.67 mₑ. At the edge's own wavevector, the next band of its spin lies 0.01 eV lower. Among the states within 0.1 eV of the edge, that vertical distance falls to zero.", "The magnetic cell is twice as large as the crystal's primitive cell. That folds the bands, so the next band can be the same one, brought from another wavevector."]}, "run_times": {"this_property": ["r²SCAN+U single point with band energies, 6 runs (22 atoms, 128 k-points, spin-polarised): from 19 s (bands at 1 k-point) to 95 s (bands at 320 k-points) on 16 vCPUs (AMD EPYC), summing to 6.0 min.", "BoltzTraP2, band interpolation and Boltzmann transport (22 atoms, 10 bands, 470 irreducible k-points): 6 s on 4 vCPUs (AMD EPYC).", "Together these used 97 vCPU-minutes."]}}